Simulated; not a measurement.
{"formula": "K2SrOsO5", "space_group": "Immm", "property": "orbital make-up of the electronic states", "method": {"name": "r²SCAN, with Löwdin's projections of the states", "program": "our DFT code", "known_error": "In our tests on 61 crystals, our DFT code and VASP agreed within 0.05 eV on a centre and 1 point on a share nine times in ten, but another choice of orbitals often changes a share by 10 to 60% of itself, and typically moves a centre by 0.1 eV, or by 0.3 for an early metal's d and 0.7 for a metal's p."}, "notes": ["Our DFT code projects the states on free atoms' orbitals, made orthogonal by Löwdin's method, and our own script averages over energy, so counts and shares are approximate.", "A shell's centre is the mean energy of the middle 80% of its filled states, over all its element's atoms, and its marks are the means around their 10% and 90% points. Its count includes its share of the bonds, so a formally empty shell has one too.", "What a shell has below the lowest energy that is counted, as in the 2s bands of N, O and F, is left out, so its count can be short.", "Energies are from the valence-band top, and states are counted down to −12 eV, or −17 for K 3p. A shell may have gaps between its marks, so its centre is a mean and needn't be a level. Weight in a distant band can pull a mark far out, and the centre too.", "The shares of the highest filled and the lowest empty state are means over any states that are degenerate with them. Those within 0.3 eV can differ, since a flatter band nearby can outweigh that state.", "The rest of the states lies in shells that aren't named, such as most elements' outer s, or in no orbital, as between the atoms. Most metals' empty p shells aren't projected on, so their neighbours' counts and shares take in part of that weight.", "The empty d shell of Sr is projected on for the shares, and not for the counts.", "The d shell of Sr is wide enough to take in part of the neighbours' states, so its weight in the filled states can be too high.", "These states are calculated without spin–orbit coupling, which would split Os 5d, and could mix or swap the make-up of the band edges.", "The remaining notes are on the crystal's structure and ground state.", "The ground state's two gaps alone don't show whether spin–orbit coupling has inverted the bands.", "The magnetic orders were compared without spin–orbit coupling, which is strong on Os, and can change which is lowest.", "r²SCAN can choose the wrong magnetic order, or give one to a crystal that really has none."], "caution": "The crystal's structure or ground state is in some doubt; see the notes after the results.", "structure": {"cell": {"a": 3.82, "b": 5.685, "c": 12.626}, "sites": [["K", "4i", 0, 0, 0.2816], ["Sr", "2b", 0, 0.5, 0.5], ["Os", "2d", 0.5, 0, 0.5], ["O", "2c", 0.5, 0.5, 0], ["O", "8l", 0, 0.2587, 0.1054]], "relaxed_in": "r²SCAN", "starting_structure": "a calculated one from the Alexandria database"}, "values": {"filled_shells": {"K 3p": {"electrons_per_atom": 5.9, "centre_eV": -13.38, "lower_mark_eV": -13.6, "upper_mark_eV": -13.2}, "Os 5d": {"electrons_per_atom": 5.0, "centre_eV": -5.34, "lower_mark_eV": -7.3, "upper_mark_eV": -0.3}, "O 2p": {"electrons_per_atom": 5.0, "centre_eV": -3.32, "lower_mark_eV": -6.3, "upper_mark_eV": -1.5}}, "shares_within_0.3_eV_of_the_valence_band_top_percent": {"O 2p": 52, "Os 5d": 42, "Sr 4d": 2, "the rest": 4}, "shares_within_0.3_eV_of_the_conduction_band_bottom_percent": {"Os 5d": 49, "O 2p": 39, "Sr 4d": 5, "the rest": 6}, "shares_of_the_highest_filled_state_percent": {"O 2p": 60, "Os 5d": 38, "the rest": 2}, "shares_of_the_lowest_empty_state_percent": {"Os 5d": 52, "O 2p": 32, "Sr 4d": 9, "the rest": 7}}, "ground_state": {"method": "r²SCAN", "program": "our DFT code", "energy_above_hull_meV_per_atom": 34, "magnetic_order": "antiferromagnetic"}, "notes_on_the_results": {"notes": ["The highest energy at which K 3p holds most of the states is −13.14 eV, and the next band begins 3.75 eV above that.", "The remaining notes are on the crystal's structure and ground state.", "Without a U, the gap in r²SCAN of a compound with moments on an open d shell can be several times too narrow."]}, "run_times": {"this_property": ["Our DFT code, r²SCAN single point with density of states, 2 runs (18 atoms, 5×5×5 k-mesh, 900-point k-mesh for the density of states, spin-polarised): 77 to 79 s each on 16 vCPUs (Intel Xeon).", "Of these, the runs added for the analysis of the shells (methods run: r²SCAN) used 21 vCPU-minutes.", "Of these, the runs added for the analysis of the band edges (methods run: r²SCAN) used 21 vCPU-minutes.", "A calculation may also rest on runs that weren't added for it."]}}